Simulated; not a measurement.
{"formula": "MnAl2Se3S", "space_group": "P1", "property": "spontaneous polarisation and its reversal", "method": {"name": "r²SCAN, by the Berry phase along a path from a relaxed non-polar structure, at 0 K", "program": "The DFT code, with our own scripts for that structure, the path, the branch and the barrier", "known_error": "The error of these figures isn't known, since our tests against measurement counted no such run."}, "notes": ["Of six far references that were found, DFT was given only the two that a learned potential, PET-OMat, chose after relaxing each itself. No value here is the potential's.", "References were sought only in the cell of the crystal's magnetic order. An antipolar order that needs a larger cell wasn't tried, and could lie far lower, even below the crystal.", "The search can miss a real ferroelectric, as in our tests it did NaNO₂, which reverses by turning its groups.", "The remaining notes are on the crystal's structure and ground state.", "r²SCAN can choose the wrong magnetic order, or give one to a crystal that really has none."], "caution": "Some of these results are doubtful; see the notes after them.", "structure": {"cell": {"a": 5.628, "b": 5.679, "c": 6.631, "alpha": 115.28, "beta": 114.29, "gamma": 90.54}, "sites": [["Mn", "1a", 0, 0, 0], ["Al", "1a", 0.2418, 0.7312, 0.4868], ["Al", "1a", 0.4846, 0.4861, 0.9951], ["Se", "1a", 0.1123, 0.5899, 0.7261], ["Se", "1a", 0.6003, 0.1188, 0.7272], ["Se", "1a", 0.8598, 0.8613, 0.2601], ["S", "1a", 0.3692, 0.389, 0.2463]], "relaxed_in": "r²SCAN", "starting_structure": "a calculated one from the Open Quantum Materials Database"}, "values": {"spontaneous_polarisation_μC_per_cm2": null, "switching_barrier_upper_bound_meV_per_atom": null, "polar_well_depth_upper_bound_meV_per_atom": null, "ideal_switching_field_upper_bound_MV_per_cm": null}, "ground_state": {"method": "r²SCAN", "program": "dft", "energy_above_hull_meV_per_atom": 3, "magnetic_order": "antiferromagnetic"}, "notes_on_the_results": {"notes": ["This run failed a check, so its figures are only in these notes, as calculated, and aren't given as values. The route that was found is so long and so high that it says little of the crystal's own polarisation.", "The polarisation came out as 113 μC/cm², along [−0.42 1 −0.28]. The polarisation is the change from the reference, a non-polar structure halfway to the reversed crystal, on the one branch that the Berry phase follows over 10 points of a path from there to the crystal, which are interpolated and not relaxed. It is the charge that this route carries, and one that moves other atoms, or turns whole molecules, can give another size or the opposite sign.", "Relaxed with its symmetry held, the reference has space group P-1, and came out 372 meV per atom above the crystal.", "With its own axes and origin, it has a = 5.409 Å, b = 5.51 Å, c = 6.753 Å, alpha = 112.18°, beta = 108.03° and gamma = 97.23°, with Mn at 1a (0, 0, 0), Al at 2i (0.4226, 0.8626, 0.2597), Se at 1c (0, 0.5, 0), Se at 2i (0.2582, 0.2192, 0.4717) and S at 1d (0.5, 0, 0).", "From the reference to the crystal, the crystal's sites move along the polarisation by Mn +1.89, Al1 +0.08, Al2 +2.34, Se1 −0.25, Se2 +0.04, Se3 −0.18 and S 0.00 Å, measured from the mean of the S atoms. The largest shift in any direction is 2.45 Å, of Al.", "Barrier to reversal: at most 641 meV per atom, at 45% of the way from the crystal to the reference. The points between the two are interpolated and not relaxed, so the hump may be far smaller or absent on a better path, and another route could be easier. Without the hump, the barrier would be the reference's own height.", "Ideal switching field: at most 144 MV/cm, from the path's steepest slope of the energy against the polarisation, with the whole crystal turning over at once. Real crystals switch at far lower fields, by moving the walls between domains, if they don't break down first.", "The path has a gap at every point that was calculated, and the reference's is 0.43 eV.", "Another reference, in space group C2/m, lies 368 meV per atom above the crystal, so the polar well is at most that deep. Its unrelaxed path's barrier is 733 meV per atom. By that route the polarisation would be 36.7 μC/cm² along [0.35 1 0.67], since other atoms end in other places, and so more or less charge is carried across the crystal.", "The search found only far references, which take a large shear, or a shift of over 1.2 Å for some atom or 0.56 Å as a root mean square. A real crystal may well not switch by so long a route.", "A path with a barrier of over 300 meV per atom doesn't show that a field could reverse the crystal.", "The remaining notes are on the crystal's structure and ground state.", "Without a U, the gap in r²SCAN of a compound with moments on an open d shell can be several times too narrow."]}, "run_times": {"this_property": ["The learned potential PET-OMat, screening of polarisation-switching paths (14 atoms, 6 paths): 36 s on 4 vCPUs (Intel Xeon).", "r²SCAN relaxation, 4 runs (14 atoms, spin-polarised): from 8 s (72 k-points, 2 steps) to 36 s (32 k-points, 14 steps) on 16 vCPUs, summing to 1.7 min.", "r²SCAN single point, 2 runs (14 atoms, 120 k-points, spin-polarised): 20 to 21 s each on 16 vCPUs (Intel Xeon).", "r²SCAN single point with band energies, 6 runs (14 atoms, 120 k-points, spin-polarised): from 27 s (bands at 66 k-points) to 57 s (bands at 240 k-points) on 16 vCPUs, summing to 3.9 min.", "r²SCAN single point with Berry-phase polarisation, 30 runs (14 atoms, spin-polarised): from 12 s to 31 s (both of those: 75 k-points) on 16 vCPUs, summing to 11 min.", "Together these used 4.6 vCPU-hours."]}}